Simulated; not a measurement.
{"series": "A molecule breaks one of a surface atom's bonds (the proton's relay: none; the surface: α-quartz SiO₂(0001) with 9.7 geminal silanols per nm²; the site: 1; the bond: to *O (a back bond); the atom's end groups: F₃; the atom's bonds to the solid: 1; the earlier steps: 1 × HF)", "what_changes": "the etchant", "about": "These values are gathered from the members' own records, and the series may have further members that aren't given here. A pair of members is compared in the methods that have both. The methods disagree on it if two put it in opposite orders, each by more than any stated margin, and it's otherwise too close to tell if one is within that margin. Signs are counted likewise. A percentage is null where the mean size is within the margin. Agreement between methods doesn't show that they're right.", "quantities": [{"quantity": "the barrier from the lowest earlier minimum on the surface to the saddle, in eV", "methods_and_checks": ["Plane-wave PAW DFT on slabs in the DFT code, with no zero-point terms. A learned potential proposed the structures, r²SCAN+rVV10 converged them, and any other method is a single point on those. Where 17 saddles from the same search were set against experiments, mostly for small molecules on silicon and metals, r²SCAN+rVV10's energy from the gas was off by 0.38 eV on average (70% of their mean size), and too low in 16. Against seven measured activation energies of eliminations from silanes, halodisilanes and germanes in the gas, r²SCAN+rVV10 with zero-point terms was off by 0.18 eV on average (8%), and missed our mark on the changes between like reactions (0.28 eV off, or about 100% of their mean size). On those molecules ωB97M-V (7%) and CCSD(T) (5%) met our marks. The highest step of one atom's removal didn't predict the measured activation energies of eight whole etches of Si and SiO₂, and missed our mark. Three of those, all by halogens or their atoms, had a stage for which no path to a stable product was found, and the other five were off by 0.8 eV on average (about 80%). RPBE has no dispersion term, so can put a state that dispersion binds, as it does a large adsorbed molecule, far too high. The methods' agreement is therefore also counted without it. A value “on a cluster” is a hybrid's on the slab, corrected to the named method on a cluster that is cut from it, and so isn't independent of that hybrid's."], "members": [{"member": "HCl", "r²SCAN+rVV10": 1.83, "CCSD(T) on a cluster": 2.0, "HSE06-D3(BJ)": 1.88, "rev-vdW-DF2": 1.82, "RPBE": 2.02, "ωB97M-V": 1.86}, {"member": "HF", "note": "Its own record lists a doubt. It counts from an adsorbed form off the path, and 1.08 eV of it in r²SCAN+rVV10 is only the rise from there to the path's start.", "r²SCAN+rVV10": 1.55, "CCSD(T) on a cluster": 1.83, "HSE06-D3(BJ)": 1.63, "rev-vdW-DF2": 1.59, "RPBE": 1.93, "ωB97M-V": 1.68}, {"member": "H₂O", "r²SCAN+rVV10": 1.48, "CCSD(T) on a cluster": 1.76, "HSE06-D3(BJ)": 1.51, "rev-vdW-DF2": 1.5, "RPBE": 1.95, "ωB97M-V": 1.62}], "agreement": {"margin": 0.03, "all methods but CCSD(T) on a cluster and RPBE": {"on_each_member's_sign": {"agree": 3, "disagree": 0}, "on_each_pair's_order": {"agree": 3, "disagree": 0}}, "all methods": {"on_each_member's_sign": {"agree": 3, "disagree": 0}, "on_each_pair's_order": {"agree": 2, "disagree": 0, "too_close_to_tell": 1}}, "HSE06-D3(BJ) against r²SCAN+rVV10": {"on_each_member's_sign": {"agree": 3, "disagree": 0}, "on_each_pair's_order": {"agree": 3, "disagree": 0}, "mean_difference": 0.0533, "mean_absolute_difference_as_percent_of_the_mean_size": 3.3, "mean_absolute_difference_in_changes_between_members_as_percent_of_their_mean_size": 14.3}, "rev-vdW-DF2 against r²SCAN+rVV10": {"on_each_member's_sign": {"agree": 3, "disagree": 0}, "on_each_pair's_order": {"agree": 3, "disagree": 0}, "mean_difference": 0.0167, "mean_absolute_difference_as_percent_of_the_mean_size": 1.4, "mean_absolute_difference_in_changes_between_members_as_percent_of_their_mean_size": 14.3}, "ωB97M-V against r²SCAN+rVV10": {"on_each_member's_sign": {"agree": 3, "disagree": 0}, "on_each_pair's_order": {"agree": 3, "disagree": 0}, "mean_difference": 0.1, "mean_absolute_difference_as_percent_of_the_mean_size": 6.2, "mean_absolute_difference_in_changes_between_members_as_percent_of_their_mean_size": 31.4}, "CCSD(T) on a cluster against r²SCAN+rVV10": {"on_each_member's_sign": {"agree": 3, "disagree": 0}, "on_each_pair's_order": {"agree": 3, "disagree": 0}, "mean_difference": 0.243, "mean_absolute_difference_as_percent_of_the_mean_size": 15.0, "mean_absolute_difference_in_changes_between_members_as_percent_of_their_mean_size": 31.4}, "RPBE against r²SCAN+rVV10": {"on_each_member's_sign": {"agree": 3, "disagree": 0}, "on_each_pair's_order": {"agree": 2, "disagree": 0, "too_close_to_tell": 1}, "mean_difference": 0.347, "mean_absolute_difference_as_percent_of_the_mean_size": 21.4, "mean_absolute_difference_in_changes_between_members_as_percent_of_their_mean_size": 80.0}}}, {"quantity": "the largest rise on the whole way from the reactants to the products, any desorption included, in eV", "methods_and_checks": ["Plane-wave PAW DFT on slabs in the DFT code, with no zero-point terms. A learned potential proposed the structures, r²SCAN+rVV10 converged them, and any other method is a single point on those. Where 17 saddles from the same search were set against experiments, mostly for small molecules on silicon and metals, r²SCAN+rVV10's energy from the gas was off by 0.38 eV on average (70% of their mean size), and too low in 16. Against seven measured activation energies of eliminations from silanes, halodisilanes and germanes in the gas, r²SCAN+rVV10 with zero-point terms was off by 0.18 eV on average (8%), and missed our mark on the changes between like reactions (0.28 eV off, or about 100% of their mean size). On those molecules ωB97M-V (7%) and CCSD(T) (5%) met our marks. The highest step of one atom's removal didn't predict the measured activation energies of eight whole etches of Si and SiO₂, and missed our mark. Three of those, all by halogens or their atoms, had a stage for which no path to a stable product was found, and the other five were off by 0.8 eV on average (about 80%). RPBE has no dispersion term, so can put a state that dispersion binds, as it does a large adsorbed molecule, far too high. The methods' agreement is therefore also counted without it. A value “on a cluster” is a hybrid's on the slab, corrected to the named method on a cluster that is cut from it, and so isn't independent of that hybrid's."], "members": [{"member": "HCl", "r²SCAN+rVV10": 1.83, "CCSD(T) on a cluster": 2.0, "HSE06-D3(BJ)": 1.88, "rev-vdW-DF2": 1.82, "RPBE": 2.02, "ωB97M-V": 1.86}, {"member": "HF", "note": "Its own record lists a doubt. It counts from an adsorbed form off the path, and 1.08 eV of it in r²SCAN+rVV10 is only the rise from there to the path's start.", "r²SCAN+rVV10": 1.55, "CCSD(T) on a cluster": 1.83, "HSE06-D3(BJ)": 1.63, "rev-vdW-DF2": 1.59, "RPBE": 1.93, "ωB97M-V": 1.68}, {"member": "H₂O", "r²SCAN+rVV10": 1.48, "CCSD(T) on a cluster": 1.76, "HSE06-D3(BJ)": 1.51, "rev-vdW-DF2": 1.5, "RPBE": 1.95, "ωB97M-V": 1.62}], "agreement": {"margin": 0.03, "all methods but CCSD(T) on a cluster and RPBE": {"on_each_member's_sign": {"agree": 3, "disagree": 0}, "on_each_pair's_order": {"agree": 3, "disagree": 0}}, "all methods": {"on_each_member's_sign": {"agree": 3, "disagree": 0}, "on_each_pair's_order": {"agree": 2, "disagree": 0, "too_close_to_tell": 1}}, "HSE06-D3(BJ) against r²SCAN+rVV10": {"on_each_member's_sign": {"agree": 3, "disagree": 0}, "on_each_pair's_order": {"agree": 3, "disagree": 0}, "mean_difference": 0.0533, "mean_absolute_difference_as_percent_of_the_mean_size": 3.3, "mean_absolute_difference_in_changes_between_members_as_percent_of_their_mean_size": 14.3}, "rev-vdW-DF2 against r²SCAN+rVV10": {"on_each_member's_sign": {"agree": 3, "disagree": 0}, "on_each_pair's_order": {"agree": 3, "disagree": 0}, "mean_difference": 0.0167, "mean_absolute_difference_as_percent_of_the_mean_size": 1.4, "mean_absolute_difference_in_changes_between_members_as_percent_of_their_mean_size": 14.3}, "ωB97M-V against r²SCAN+rVV10": {"on_each_member's_sign": {"agree": 3, "disagree": 0}, "on_each_pair's_order": {"agree": 3, "disagree": 0}, "mean_difference": 0.1, "mean_absolute_difference_as_percent_of_the_mean_size": 6.2, "mean_absolute_difference_in_changes_between_members_as_percent_of_their_mean_size": 31.4}, "CCSD(T) on a cluster against r²SCAN+rVV10": {"on_each_member's_sign": {"agree": 3, "disagree": 0}, "on_each_pair's_order": {"agree": 3, "disagree": 0}, "mean_difference": 0.243, "mean_absolute_difference_as_percent_of_the_mean_size": 15.0, "mean_absolute_difference_in_changes_between_members_as_percent_of_their_mean_size": 31.4}, "RPBE against r²SCAN+rVV10": {"on_each_member's_sign": {"agree": 3, "disagree": 0}, "on_each_pair's_order": {"agree": 2, "disagree": 0, "too_close_to_tell": 1}, "mean_difference": 0.347, "mean_absolute_difference_as_percent_of_the_mean_size": 21.4, "mean_absolute_difference_in_changes_between_members_as_percent_of_their_mean_size": 80.0}}}, {"quantity": "the saddle's energy from the gas, in eV", "methods_and_checks": ["Plane-wave PAW DFT on slabs in the DFT code, with no zero-point terms. A learned potential proposed the structures, r²SCAN+rVV10 converged them, and any other method is a single point on those. Where 17 saddles from the same search were set against experiments, mostly for small molecules on silicon and metals, r²SCAN+rVV10's energy from the gas was off by 0.38 eV on average (70% of their mean size), and too low in 16. Against seven measured activation energies of eliminations from silanes, halodisilanes and germanes in the gas, r²SCAN+rVV10 with zero-point terms was off by 0.18 eV on average (8%), and missed our mark on the changes between like reactions (0.28 eV off, or about 100% of their mean size). On those molecules ωB97M-V (7%) and CCSD(T) (5%) met our marks. The highest step of one atom's removal didn't predict the measured activation energies of eight whole etches of Si and SiO₂, and missed our mark. Three of those, all by halogens or their atoms, had a stage for which no path to a stable product was found, and the other five were off by 0.8 eV on average (about 80%). RPBE has no dispersion term, so can put a state that dispersion binds, as it does a large adsorbed molecule, far too high. The methods' agreement is therefore also counted without it. A value “on a cluster” is a hybrid's on the slab, corrected to the named method on a cluster that is cut from it, and so isn't independent of that hybrid's."], "members": [{"member": "HCl", "r²SCAN+rVV10": 1.29, "CCSD(T) on a cluster": 1.5, "HSE06-D3(BJ)": 1.38, "rev-vdW-DF2": 1.34, "RPBE": 1.81, "ωB97M-V": 1.38}, {"member": "HF", "note": "Its own record lists a doubt.", "r²SCAN+rVV10": 0.87, "CCSD(T) on a cluster": 1.2, "HSE06-D3(BJ)": 1.04, "rev-vdW-DF2": 1.0, "RPBE": 1.56, "ωB97M-V": 1.06}, {"member": "H₂O", "r²SCAN+rVV10": 0.77, "CCSD(T) on a cluster": 1.07, "HSE06-D3(BJ)": 0.88, "rev-vdW-DF2": 0.86, "RPBE": 1.56, "ωB97M-V": 0.94}], "agreement": {"margin": 0.03, "all methods but CCSD(T) on a cluster and RPBE": {"on_each_member's_sign": {"agree": 3, "disagree": 0}, "on_each_pair's_order": {"agree": 3, "disagree": 0}}, "all methods": {"on_each_member's_sign": {"agree": 3, "disagree": 0}, "on_each_pair's_order": {"agree": 2, "disagree": 0, "too_close_to_tell": 1}}, "HSE06-D3(BJ) against r²SCAN+rVV10": {"on_each_member's_sign": {"agree": 3, "disagree": 0}, "on_each_pair's_order": {"agree": 3, "disagree": 0}, "mean_difference": 0.123, "mean_absolute_difference_as_percent_of_the_mean_size": 12.6, "mean_absolute_difference_in_changes_between_members_as_percent_of_their_mean_size": 15.4}, "rev-vdW-DF2 against r²SCAN+rVV10": {"on_each_member's_sign": {"agree": 3, "disagree": 0}, "on_each_pair's_order": {"agree": 3, "disagree": 0}, "mean_difference": 0.09, "mean_absolute_difference_as_percent_of_the_mean_size": 9.2, "mean_absolute_difference_in_changes_between_members_as_percent_of_their_mean_size": 15.4}, "ωB97M-V against r²SCAN+rVV10": {"on_each_member's_sign": {"agree": 3, "disagree": 0}, "on_each_pair's_order": {"agree": 3, "disagree": 0}, "mean_difference": 0.15, "mean_absolute_difference_as_percent_of_the_mean_size": 15.4, "mean_absolute_difference_in_changes_between_members_as_percent_of_their_mean_size": 19.2}, "CCSD(T) on a cluster against r²SCAN+rVV10": {"on_each_member's_sign": {"agree": 3, "disagree": 0}, "on_each_pair's_order": {"agree": 3, "disagree": 0}, "mean_difference": 0.28, "mean_absolute_difference_as_percent_of_the_mean_size": 28.7, "mean_absolute_difference_in_changes_between_members_as_percent_of_their_mean_size": 23.1}, "RPBE against r²SCAN+rVV10": {"on_each_member's_sign": {"agree": 3, "disagree": 0}, "on_each_pair's_order": {"agree": 2, "disagree": 0, "too_close_to_tell": 1}, "mean_difference": 0.667, "mean_absolute_difference_as_percent_of_the_mean_size": 68.3, "mean_absolute_difference_in_changes_between_members_as_percent_of_their_mean_size": 51.9}}}, {"quantity": "the adsorption energy, in eV", "methods_and_checks": ["Plane-wave PAW DFT on slabs in the DFT code, with no zero-point terms. A learned potential proposed the structures, r²SCAN+rVV10 converged them, and any other method is a single point on those. Where 17 saddles from the same search were set against experiments, mostly for small molecules on silicon and metals, r²SCAN+rVV10's energy from the gas was off by 0.38 eV on average (70% of their mean size), and too low in 16. Against seven measured activation energies of eliminations from silanes, halodisilanes and germanes in the gas, r²SCAN+rVV10 with zero-point terms was off by 0.18 eV on average (8%), and missed our mark on the changes between like reactions (0.28 eV off, or about 100% of their mean size). On those molecules ωB97M-V (7%) and CCSD(T) (5%) met our marks. The highest step of one atom's removal didn't predict the measured activation energies of eight whole etches of Si and SiO₂, and missed our mark. Three of those, all by halogens or their atoms, had a stage for which no path to a stable product was found, and the other five were off by 0.8 eV on average (about 80%). RPBE has no dispersion term, so can put a state that dispersion binds, as it does a large adsorbed molecule, far too high. The methods' agreement is therefore also counted without it. A value “on a cluster” is a hybrid's on the slab, corrected to the named method on a cluster that is cut from it, and so isn't independent of that hybrid's."], "members": [{"member": "HCl", "r²SCAN+rVV10": -0.53, "CCSD(T) on a cluster": -0.49, "HSE06-D3(BJ)": -0.5, "rev-vdW-DF2": -0.48, "RPBE": -0.22, "ωB97M-V": -0.48}, {"member": "HF", "note": "Its own record lists a doubt.", "r²SCAN+rVV10": -0.68, "CCSD(T) on a cluster": -0.63, "HSE06-D3(BJ)": -0.59, "rev-vdW-DF2": -0.59, "RPBE": -0.37, "ωB97M-V": -0.62}, {"member": "H₂O", "r²SCAN+rVV10": -0.71, "CCSD(T) on a cluster": -0.69, "HSE06-D3(BJ)": -0.64, "rev-vdW-DF2": -0.63, "RPBE": -0.38, "ωB97M-V": -0.67}], "agreement": {"margin": 0.03, "all methods but CCSD(T) on a cluster and RPBE": {"on_each_member's_sign": {"agree": 3, "disagree": 0}, "on_each_pair's_order": {"agree": 2, "disagree": 0, "too_close_to_tell": 1}}, "all methods": {"on_each_member's_sign": {"agree": 3, "disagree": 0}, "on_each_pair's_order": {"agree": 2, "disagree": 0, "too_close_to_tell": 1}}, "HSE06-D3(BJ) against r²SCAN+rVV10": {"on_each_member's_sign": {"agree": 3, "disagree": 0}, "on_each_pair's_order": {"agree": 2, "disagree": 0, "too_close_to_tell": 1}, "mean_difference": 0.0633, "mean_absolute_difference_as_percent_of_the_mean_size": 9.9, "mean_absolute_difference_in_changes_between_members_as_percent_of_their_mean_size": 33.3}, "rev-vdW-DF2 against r²SCAN+rVV10": {"on_each_member's_sign": {"agree": 3, "disagree": 0}, "on_each_pair's_order": {"agree": 2, "disagree": 0, "too_close_to_tell": 1}, "mean_difference": 0.0733, "mean_absolute_difference_as_percent_of_the_mean_size": 11.5, "mean_absolute_difference_in_changes_between_members_as_percent_of_their_mean_size": 22.2}, "ωB97M-V against r²SCAN+rVV10": {"on_each_member's_sign": {"agree": 3, "disagree": 0}, "on_each_pair's_order": {"agree": 2, "disagree": 0, "too_close_to_tell": 1}, "mean_difference": 0.05, "mean_absolute_difference_as_percent_of_the_mean_size": 7.8, "mean_absolute_difference_in_changes_between_members_as_percent_of_their_mean_size": 11.1}, "CCSD(T) on a cluster against r²SCAN+rVV10": {"on_each_member's_sign": {"agree": 3, "disagree": 0}, "on_each_pair's_order": {"agree": 2, "disagree": 0, "too_close_to_tell": 1}, "mean_difference": 0.0367, "mean_absolute_difference_as_percent_of_the_mean_size": 5.7, "mean_absolute_difference_in_changes_between_members_as_percent_of_their_mean_size": 16.7}, "RPBE against r²SCAN+rVV10": {"on_each_member's_sign": {"agree": 3, "disagree": 0}, "on_each_pair's_order": {"agree": 2, "disagree": 0, "too_close_to_tell": 1}, "mean_difference": 0.317, "mean_absolute_difference_as_percent_of_the_mean_size": 49.5, "mean_absolute_difference_in_changes_between_members_as_percent_of_their_mean_size": 11.1}}}, {"quantity": "the reaction energy, in eV", "methods_and_checks": ["Plane-wave PAW DFT on slabs in the DFT code, with no zero-point terms. A learned potential proposed the structures, r²SCAN+rVV10 converged them, and any other method is a single point on those. Where 17 saddles from the same search were set against experiments, mostly for small molecules on silicon and metals, r²SCAN+rVV10's energy from the gas was off by 0.38 eV on average (70% of their mean size), and too low in 16. Against seven measured activation energies of eliminations from silanes, halodisilanes and germanes in the gas, r²SCAN+rVV10 with zero-point terms was off by 0.18 eV on average (8%), and missed our mark on the changes between like reactions (0.28 eV off, or about 100% of their mean size). On those molecules ωB97M-V (7%) and CCSD(T) (5%) met our marks. The highest step of one atom's removal didn't predict the measured activation energies of eight whole etches of Si and SiO₂, and missed our mark. Three of those, all by halogens or their atoms, had a stage for which no path to a stable product was found, and the other five were off by 0.8 eV on average (about 80%). RPBE has no dispersion term, so can put a state that dispersion binds, as it does a large adsorbed molecule, far too high. The methods' agreement is therefore also counted without it. A value “on a cluster” is a hybrid's on the slab, corrected to the named method on a cluster that is cut from it, and so isn't independent of that hybrid's."], "members": [{"member": "HCl", "r²SCAN+rVV10": 0.34, "CCSD(T) on a cluster": 0.38, "HSE06-D3(BJ)": 0.25, "rev-vdW-DF2": 0.14, "RPBE": -0.62, "ωB97M-V": 0.37}, {"member": "HF", "note": "Its own record lists a doubt.", "r²SCAN+rVV10": -0.22, "CCSD(T) on a cluster": -0.23, "HSE06-D3(BJ)": -0.24, "rev-vdW-DF2": -0.38, "RPBE": -1.08, "ωB97M-V": -0.17}, {"member": "H₂O", "note": "It's to the lowest product found. The path's own is +0.20 eV in r²SCAN+rVV10.", "r²SCAN+rVV10": 0.15, "CCSD(T) on a cluster": 0.19, "HSE06-D3(BJ)": 0.09, "rev-vdW-DF2": -0.04, "RPBE": -0.72, "ωB97M-V": 0.17}], "agreement": {"margin": 0.03, "all methods but CCSD(T) on a cluster and RPBE": {"on_each_member's_sign": {"agree": 2, "disagree": 1}, "on_each_pair's_order": {"agree": 3, "disagree": 0}}, "all methods": {"on_each_member's_sign": {"agree": 1, "disagree": 2}, "on_each_pair's_order": {"agree": 3, "disagree": 0}}, "HSE06-D3(BJ) against r²SCAN+rVV10": {"on_each_member's_sign": {"agree": 3, "disagree": 0}, "on_each_pair's_order": {"agree": 3, "disagree": 0}, "mean_difference": -0.0567, "mean_absolute_difference_as_percent_of_the_mean_size": 23.9, "mean_absolute_difference_in_changes_between_members_as_percent_of_their_mean_size": 12.5}, "rev-vdW-DF2 against r²SCAN+rVV10": {"on_each_member's_sign": {"agree": 2, "disagree": 1}, "on_each_pair's_order": {"agree": 3, "disagree": 0}, "mean_difference": -0.183, "mean_absolute_difference_as_percent_of_the_mean_size": 77.5, "mean_absolute_difference_in_changes_between_members_as_percent_of_their_mean_size": 7.1}, "ωB97M-V against r²SCAN+rVV10": {"on_each_member's_sign": {"agree": 3, "disagree": 0}, "on_each_pair's_order": {"agree": 3, "disagree": 0}, "mean_difference": 0.0333, "mean_absolute_difference_as_percent_of_the_mean_size": 14.1, "mean_absolute_difference_in_changes_between_members_as_percent_of_their_mean_size": 5.4}, "CCSD(T) on a cluster against r²SCAN+rVV10": {"on_each_member's_sign": {"agree": 3, "disagree": 0}, "on_each_pair's_order": {"agree": 3, "disagree": 0}, "mean_difference": 0.0233, "mean_absolute_difference_as_percent_of_the_mean_size": 12.7, "mean_absolute_difference_in_changes_between_members_as_percent_of_their_mean_size": 8.9}, "RPBE against r²SCAN+rVV10": {"on_each_member's_sign": {"agree": 1, "disagree": 2}, "on_each_pair's_order": {"agree": 3, "disagree": 0}, "mean_difference": -0.897, "mean_absolute_difference_as_percent_of_the_mean_size": 378.9, "mean_absolute_difference_in_changes_between_members_as_percent_of_their_mean_size": 17.9}}}]}